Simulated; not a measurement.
{"formula": "CaYPt", "space_group": "P-62m", "property": "relaxed structure and formation energy", "method": {"name": "r²SCAN", "program": "our DFT code", "known_error": "On alloys and other crystals with few anions or none in our tests, it missed measured formation enthalpies by 0.05 eV per atom and volumes by 1.5% on average. Its competing phases and elements may have used any of our builds. Put on one zero, their energies agreed within 0.13 meV per atom in nine of ten, but about one magnetic run in fifty ended in another state."}, "notes": ["A learned potential took the relaxation's first steps, and DFT finished it. No distortion of lower symmetry was looked for, except any that an order of spins or orbitals brings, so the crystal may be unstable against one.", "The values with spin–orbit coupling rest on a further run, with no atom moved and the spins started along c. All the others leave it out. In our tests on six compounds, our DFT code and VASP differed by 0.01 eV per atom on average in the coupling's effect on the formation energy.", "The hull is built from a list of measured and predicted phases of these elements, in the same method. Most of those were relaxed by a learned potential and then loosely by DFT, which in a few left the potential's cell as it was.", "In our tests the cohesive energies of 22 transition metals missed by 0.4 eV per atom on average, and a compound carries its elements' errors in proportion.", "The states at the Fermi level are averaged over about 0.1 eV.", "A label such as Pt1 counts that element's sites, in the structure's order.", "The formation energy is relative to fcc Ca, hcp Y (ferromagnetic in r²SCAN, unlike the real metal; the moments lower that metal by about 40 meV per Y atom) and fcc Pt."], "caution": "Some of these results are doubtful; see the notes after them.", "values": {"formation_energy_eV_per_atom": -0.854, "energy_above_hull_meV_per_atom": 71, "cohesive_energy_eV_per_atom": 4.82, "band_gap_eV": 0.0, "states_at_fermi_level_per_eV_per_atom": 1.04, "unenhanced_sommerfeld_coefficient_mJ_per_K2_per_mol_of_atoms": 2.45, "density_g_per_cm3": 6.98, "volume_Å3_per_atom": 25.69, "magnetic_order": "ferromagnetic", "kind_of_order_is_decided_in_this_method": false, "net_moment_μB_per_formula_unit": 0.2, "formation_energy_with_spin_orbit_eV_per_atom": -0.841, "band_gap_with_spin_orbit_eV": 0.0, "states_at_fermi_level_with_spin_orbit_per_eV_per_atom": 1.03, "dimensions_of_bonding": 3, "is_polar": false, "nearest_neighbours_Å": {"Y–Pt": 2.87, "Ca–Pt": 3.13}, "neighbours": {"Ca": "5 Pt (1 at 3.13 and 4 at 3.25 Å) and 6 Y (2 at 3.42 and 4 at 3.58 Å)", "Y": "4 Pt (2 at 2.87 and 2 at 3.03 Å), 2 Y at 3.39 Å and 6 Ca (2 at 3.42 and 4 at 3.58 Å) [distorted cuboctahedron]", "Pt1": "6 Y at 3.03 Å and 3 Ca at 3.13 Å", "Pt2": "3 Y at 2.87 Å and 6 Ca at 3.25 Å"}, "shortest_distances_of_other_pairs_Å": {"Ca–Ca": 3.98}, "lowest_mixture_of_other_formulas": [{"formula": "Y5Pt3", "space_group": "P4/ncc", "share_of_atoms": 0.533, "formation_energy_eV_per_atom": -1.088, "structure_is_from": "Alexandria"}, {"formula": "Ca5Pt2", "space_group": "C2/c", "share_of_atoms": 0.467, "formation_energy_eV_per_atom": -0.738, "structure_is_from": "the Materials Project"}], "energy_above_that_mixture_meV_per_atom": 71}, "structure": {"cell": {"a": 7.608, "c": 4.611}, "sites": [["Ca", "3f", 0.4114, 0, 0], ["Y", "3g", 0.7426, 0, 0.5], ["Pt", "1a", 0, 0, 0], ["Pt", "2d", "1/3", "2/3", 0.5]], "relaxed_in": "r²SCAN", "before_relaxation": {"source": "a calculated one from the Alexandria database", "space_group": "P-62m", "cell": {"a": 7.66, "c": 4.598}, "sites": [["Ca", "3f", 0.4119, 0, 0], ["Y", "3g", 0.7434, 0, 0.5], ["Pt", "1a", 0, 0, 0], ["Pt", "2d", "1/3", "2/3", 0.5]]}}, "notes_on_the_results": {"notes": ["Another structure of this formula, one from OQMD in space group Pnma, lies 60 meV per atom below the crystal. That structure has a formation energy of −0.914 eV per atom and 26.0 Å³ per atom, and is listed with 12 atoms in its primitive cell. On its own mesh of k-points, that structure's gap is zero in r²SCAN.", "The magnetic order is undecided, since the lowest states are too close to rank with confidence. DFT often gives a metal weak moments that the real one lacks, so this one's may not be real."]}, "run_times": {"relaxation_and_ground_state": ["The learned potential PET-MAD, first guess at the structure, which DFT may not use (9 atoms): 11 s on 4 vCPUs (AMD EPYC).", "Our DFT code, r²SCAN single point, 8 runs (9 atoms): from 20 s (200 k-points, light settings) to 1.8 min (539 k-points, spin-polarised) on 4 vCPUs (Intel Xeon), summing to 5.8 min.", "Our DFT code, r²SCAN single point, 2 runs (spin-polarised, light settings): 14 s (9 atoms, 200 k-points) and 21 s (18 atoms, 100 k-points) on 16 vCPUs (AMD EPYC).", "Our DFT code, r²SCAN relaxation (9 atoms, 200 k-points, spin-polarised, 4 steps): 11 s on 16 vCPUs (AMD EPYC).", "Our DFT code, r²SCAN single point with band energies (9 atoms, 539 k-points, bands at 108 k-points, spin-polarised): 25 s on 16 vCPUs (AMD EPYC).", "Our DFT code, r²SCAN single point with density of states (9 atoms, 112 k-points, 896-point k-mesh for the density of states, spin-polarised): 13 s on 16 vCPUs (AMD EPYC).", "Our DFT code, r²SCAN+SOC single point with density of states (9 atoms, 112 k-points, 896-point k-mesh for the density of states): 1.7 min on 16 vCPUs (Intel Xeon).", "Together these used 74 vCPU-minutes."]}}